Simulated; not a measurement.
{"formula": "Na5MnZr2F15", "space_group": "Cmcm", "property": "relaxed structure and formation energy", "method": {"name": "r²SCAN+U (U = 1.7 eV on Mn)", "program": "dft", "known_error": "On oxides and halides with a U in our tests, it missed measured formation enthalpies by 0.03 eV per atom and volumes by 1% on average. Its competing phases and elements may have used any of our builds. Put on one zero, their energies agreed within 0.13 meV per atom in nine of ten, but about one magnetic run in fifty ended in another state."}, "notes": ["A learned potential took the relaxation's first steps, and DFT finished it. No distortion of lower symmetry was looked for, except any that an order of spins or orbitals brings, so the crystal may be unstable against one.", "The hull is built from a list of measured and predicted phases of these elements, in the same method. Most of those were relaxed by a learned potential and then loosely by DFT, which in a few left the potential's cell as it was.", "The energies of the metals with a U, and of O₂, F₂ and Cl₂, each have a shift that is fitted to measured formation enthalpies.", "In our tests on fluorides of Cr and Co, the method favoured the metal's higher valence by about 0.2 eV per metal atom, which bears on the energy above the hull.", "A label such as Na1 counts that element's sites, in the structure's order.", "The formation energy is relative to bcc Na, Mn's fitted energy, ω-Zr (not its usual form) and F₂'s fitted energy.", "Our list of phases has no other structure of this formula, so none was compared.", "In our tests on five chlorides and bromides, the gap in r²SCAN with a U was up to 1.5 eV too narrow. We have tested no fluoride, whose gap may be several eV too narrow.", "r²SCAN+U can choose the wrong magnetic order, or give one to a crystal that really has none."], "values": {"formation_energy_eV_per_atom": -3.511, "energy_above_hull_meV_per_atom": 5, "band_gap_eV": 4.23, "gap_is_direct": false, "least_direct_gap_eV": 4.3, "density_g_per_cm3": 3.53, "volume_Å3_per_atom": 13.02, "magnetic_order": "antiferromagnetic", "kind_of_order_is_decided_in_this_method": true, "net_moment_μB_per_formula_unit": 0.0, "dimensions_of_bonding": 3, "is_polar": false, "nearest_neighbours_Å": {"Zr–F": 2.04, "Mn–F": 2.05, "Na–F": 2.22}, "neighbours": {"Na1": "8 F (4 at 2.40 and 4 at 2.69 Å) [distorted NaF₈ cube]", "Na2": "8 F at 2.31 to 2.49 Å [distorted NaF₈ cube]", "Na3": "8 F at 2.22 to 2.78 Å", "Mn": "6 F (2 at 2.05 and 4 at 2.15 Å) [MnF₆ octahedron, angles 80 to 100°]", "Zr": "7 F at 2.04 to 2.11 Å", "F1": "2 Mn at 2.05 Å (130° apart) and 2 Na at 2.78 Å", "F2, F4 and F6": "1 Zr at 2.04 to 2.10 Å and 3 Na at 2.26 to 2.52 Å", "F3": "1 Zr at 2.05 Å and 3 Na (1 at 2.22 and 2 at 2.49 Å)", "F5": "1 Zr at 2.11 Å, 1 Mn at 2.15 Å (Zr–F–Mn 143°) and 2 Na at 2.63 and 2.69 Å"}, "shortest_distances_of_other_pairs_Å": {"Na–Zr": 3.6, "Na–Na": 3.61, "Na–Mn": 3.7, "Mn–Mn": 3.72}, "lowest_mixture_of_other_formulas": [{"formula": "Na5Zr2F13", "space_group": "C2/m", "share_of_atoms": 0.87, "formation_energy_eV_per_atom": -3.601, "structure_is_from": "the Materials Project"}, {"formula": "MnF2", "space_group": "P4_2/mnm", "share_of_atoms": 0.13, "formation_energy_eV_per_atom": -2.953, "structure_is_from": "the Materials Project"}], "energy_above_that_mixture_meV_per_atom": 5}, "measured": ["Measured at 292 K: a = 21.127 Å, b = 7.665 Å and c = 7.478 Å (European Journal of Solid State and Inorganic Chemistry 31, 137, 1994; COD 4030619). The relaxed volume is 1.1% smaller. In the measured cell, the relaxed fractional coordinates put every atom within 0.05 Å of its measured place.", "Measured: volume 13.16 Å³/atom (292 K, diffraction)."], "structure": {"cell": {"a": 21.013, "b": 7.667, "c": 7.437}, "sites": [["Na", "4a", 0, 0, 0], ["Na", "8e", 0.2601, 0, 0], ["Na", "8g", 0.1231, 0.2542, 0.25], ["Mn", "4b", 0, 0.5, 0], ["Zr", "8g", 0.1355, 0.7823, 0.25], ["F", "4c", 0, 0.388, 0.25], ["F", "8g", 0.0724, 0.9938, 0.25], ["F", "8g", 0.1614, 0.5241, 0.25], ["F", "8g", 0.1951, 0.9919, 0.25], ["F", "16h", 0.0659, 0.2944, 0.5624], ["F", "16h", 0.1841, 0.2386, 0.5132]], "relaxed_in": "r²SCAN+U (U = 1.7 eV on Mn)", "before_relaxation": {"source": "a measured one from the Crystallography Open Database", "space_group": "Cmcm", "cell": {"a": 21.127, "b": 7.665, "c": 7.478}, "sites": [["Na", "4a", 0, 0, 0], ["Na", "8e", 0.2582, 0, 0], ["Na", "8g", 0.1225, 0.2539, 0.25], ["Mn", "4b", 0, 0.5, 0], ["Zr", "8g", 0.1344, 0.7789, 0.25], ["F", "4c", 0, 0.3881, 0.25], ["F", "8g", 0.074, 0.9898, 0.25], ["F", "8g", 0.1628, 0.5251, 0.25], ["F", "8g", 0.1942, 0.9862, 0.25], ["F", "16h", 0.0665, 0.2998, 0.5653], ["F", "16h", 0.183, 0.2388, 0.5161]]}}, "notes_on_the_results": {"notes": ["Through its 8 F, Na1 shares edges with 6 Na, 2 Mn and 4 Zr. Through its 8 F, Na2 shares edges with 8 Na and 4 Zr. Through its 8 F, Na3 shares edges with 6 Na, 2 Mn and 3 Zr, and corners with 1 Na and 1 Zr. Through its 6 F, Mn shares edges with 6 Na, and corners with 2 Mn (Mn–F–Mn 130°) and 4 Zr. Through its 7 F, Zr shares edges with 9 Na, and corners with 1 Na and 2 Mn.", "The relaxed crystal is itself among the listed phases, one from the Materials Project, and the Materials Project or the COD lists a sample in its space group.", "Occupations of the d shells' natural orbitals, out of 1 for each spin, with U = 1.7 eV on Mn: Mn, majority 1.00 × 3, 0.99 × 2 and minority 0.08, 0.06, 0.03, 0.02 × 2.", "The band gap is indirect, from the zone-boundary point k = (1, 0, 0.5) to the zone-boundary point k = (1, 0, 0). The least direct gap lies at the zone-boundary point k = (1, 0, 0). Here k is in the reciprocal axes of the conventional cell."]}, "run_times": {"relaxation_and_ground_state": ["The learned potential PET-OMat, first guess at the structure, which DFT may not use (46 atoms): 13 s on 4 vCPUs (AMD EPYC).", "r²SCAN+U single point, 16 runs (spin-polarised): from 12 s (46 atoms, 3×3×3 k-mesh, light settings) to 60 s (92 atoms, 18 k-points, light settings) on 16 vCPUs (AMD EPYC), summing to 7.6 min.", "r²SCAN+U relaxation (46 atoms, 3×3×3 k-mesh, spin-polarised, 7 steps): 41 s on 16 vCPUs (AMD EPYC).", "r²SCAN+U single point with band energies, 2 runs (46 atoms, 75 k-points, spin-polarised): 62 s (bands at 37 k-points) and 76 s (bands at 62 k-points) on 16 vCPUs (AMD EPYC).", "Together these used 2.8 vCPU-hours."]}}